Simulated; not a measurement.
{"formula": "Ti2CTe", "space_group": "P6_3/mmc", "property": "optical response and colour of a metal", "method": {"name": "r²SCAN", "program": "dft", "known_error": "In our tests on 21 metals, its reflectance near 633 nm missed the measured one by 4 percentage points in the median, but by 19 to 28 in copper, TiN and AuAl₂, and in an earlier test by 38 in VN."}, "notes": ["The spectrum is that of independent particles, without local fields or spin–orbit coupling. The free electrons' damping isn't calculated, but taken as 0.1 eV. The transitions between bands are smeared by 0.1 eV, and their lifetimes, which would smooth peaks and dips, are left out.", "A reflectance is a flat surface's at normal incidence, and the colour is that of its mirror reflection in daylight. They and ε are means over polarisations. The film is free-standing and has that mean ε, and the sunlight is AM1.5G. The sphere is far smaller than the wavelength, and a value for a range is a mean over photon energy. The dip is the lowest clear local minimum from 390 to 750 nm, and its place is only rough.", "The lowest plasmon is taken as the first energy at which ε₁ rises through zero with an ε₂ under 2, or under 5 if that zero is sharp. The strongest peak of energy loss can lie far higher. Over 8 eV ε₁ often grazes zero, so the plasmon can be many eV wide, and another zero could have counted. Its energy hasn't been tested against measurement."], "structure": {"cell": {"a": 3.354, "c": 12.402}, "sites": [["Ti", "4f", "1/3", "2/3", 0.5842], ["C", "2a", 0, 0, 0], ["Te", "2c", "1/3", "2/3", 0.25]], "relaxed_in": "r²SCAN", "starting_structure": "a calculated one from the Alexandria database"}, "values": {"unscreened_plasma_energy_of_free_electrons_eV": 2.87, "polarisation_of_plasmon_and_onset": "none, as they are those of the mean ε", "lowest_plasmon_eV": 19.56, "interband_onset_eV": null, "reflectance_percent": {"450 nm": 41, "550 nm": 43, "633 nm": 43, "650 nm": 44}, "permittivity_at_633_nm": {"ε1": 3.0, "ε2": 13}, "dip_in_reflectance": {"wavelength_nm": 400, "reflectance_percent": 37}, "interband_ε2": {"0.5 eV": 64, "0.75 eV": 45, "1 eV": 34, "1.25 eV": 28, "1.5 eV": 19, "2 eV": 13, "3 eV": 10, "5 eV": 13}, "colour_CIELAB": {"L*": 71, "a*": -2, "b*": 2, "C*": 3}, "sunlight_absorbed_by_an_opaque_piece_percent": 48, "daylight_through_a_10_nm_film_percent": 32, "width_of_hyperbolic_range_eV": 0.0, "absorption_of_a_small_sphere_in_water_um2_per_um3": {"400 to 700 nm": 16, "700 to 1350 nm": 6.6}, "mean_interband_ε2_from_800_to_2500_nm": 36}, "ground_state": {"method": "r²SCAN", "program": "dft", "energy_above_hull_meV_per_atom": 88, "magnetic_order": "none"}, "notes_on_the_results": {"notes": ["The free electrons' plasma energy is 2.87 eV (2.8 across c and 2.9 along c). The mean ε₁ first rises through zero at 1.76 eV, but with an ε₂ of 14 that is too damped to count as a plasmon. The lowest zero that is sharp, or has little loss, is the plasmon at 19.56 eV.", "Up to 8 eV, the mean ε₂ of the transitions between bands has local peaks of 15 at 4.7 eV and 9.0 at 6.6 eV. It is already over 1 at 0.3 eV, the lowest energy that is looked at, so no onset is given. A clear window, in which it stays under 1 just above the plasmon, is looked for only where the plasmon lies under 5 eV.", "At 633 nm, depending on the polarisation, it reflects 41% across c and 46% along c, a contrast of 5 points.", "The absorption of a small sphere of it in water has no strong, clear peak between 0.5 and 5 eV, but rises to 42 μm² per μm³ by 5 eV. The sphere's plasmon needs ε₁ near −3.5 and a small ε₂.", "From 1.15 eV to 1.85 eV, ε₁ is negative for one polarisation and positive for another, and that is the widest of several such stretches. But to count as hyperbolic it has to be larger in size than ε₂ in both, and no such range is 0.05 eV wide. Within that stretch it comes nearest at 1.44 eV, where ε is −7.4 + 20i across c and 3.7 + 22i along c."]}, "run_times": {"this_property": ["r²SCAN single point with independent-particle optics (8 atoms, 676 k-points, 103 bands, k·p interpolation between the k-points): 71 s on 4 vCPUs (Intel Xeon)."]}}